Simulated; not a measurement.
{"formula": "GaSb", "space_group": "F-43m", "property": "vacancy", "of": {"defect": "Ga vacancy", "charge": 0}, "method": {"name": "r²SCAN+rVV10 supercell, relaxed in a fixed cell", "program": "dft", "known_error": "In 25 pure metals the vacancy's energy was 0.3 eV from the measured one on average and up to 1.1 eV off, and five vacancies other than O's in compounds with a gap were 0.2 to 1.1 eV too low; no alloy or metallic compound was checked, and of magnetic compounds only two oxides, whose O vacancies were 0.3 and 0.9 eV too high."}, "notes": ["It is in a supercell of 64 atoms that repeats every 12.2 Å.", "In the compound the chemical potential of Ga is at most its element's, and wherever it is lower, the vacancy costs less by as much.", "The search can miss a lower form, in which a neighbouring anion moves into the empty site. Our studies of charges, which also began from that form, put 8 of 47 such vacancies 0.3 to 1.2 eV lower when neutral.", "This functional tends to spread holes that may really be localised, with a distortion and a deep level, and no starting structure was made to localise a single one.", "Only the neutral defect was calculated, though in a crystal with a gap a charged one may cost less.", "The values leave out spin–orbit coupling.", "The remaining notes are on the crystal's structure and ground state.", "Without spin–orbit coupling, a narrow gap in r²SCAN+rVV10 of a compound of Sb, Te, Hg or Tl can be too wide as well as too narrow.", "With spin–orbit coupling a gap in r²SCAN+rVV10 is usually too narrow, so it needn't be nearer the real one than the gap without."], "caution": "Some of these results are doubtful; see the notes after them.", "structure": {"cell": {"a": 6.104}, "sites": [["Ga", "4a", 0, 0, 0], ["Sb", "4c", 0.25, 0.25, 0.25]], "relaxed_in": "r²SCAN+rVV10", "starting_structure": "a calculated one from the Materials Project"}, "values": {"formation_energy_with_its_atom_put_in_its_element_eV": 2.01, "the_same_with_no_atom_moved_eV": 2.67, "element_as": "α-Ga (space group Cmce)", "change_of_net_moment_muB": null}, "ground_state": {"method": "r²SCAN+rVV10", "program": "dft", "energy_above_hull_meV_per_atom": 0, "magnetic_order": "none"}, "notes_on_the_results": {"notes": ["Relaxing moves the nearest atoms: 4 Sb by 0.33 Å inwards.", "It has no moment in this cell, where both spins share an odd number of electrons equally, though a lone vacancy would have at least one unpaired. The crystal's gap in r²SCAN+rVV10 is 0.52 eV, and the vacancy leaves 3.0 holes in the valence band or near it. Electrons or holes crowd the band of so small a cell, and an estimate of that, 0.32 eV, has been taken off the energy. Even so, the vacancy's energy can lie 0.5 eV from a lone one's.", "A learned potential (PET-OMat) gave DFT its first guess, and found no other low minimum by pushing the atoms around this vacancy. From the undistorted crystal, DFT reached the same energy. A further starting structure for DFT had a new bond between two of the vacancy's anions. That gave no clearly lower form."]}, "run_times": {"this_property": ["The learned potential PET-OMat, relaxations of a supercell with a vacancy (63 atoms, 1 defect position): 35 s on 16 vCPUs (AMD EPYC).", "r²SCAN+rVV10 relaxation in a fixed cell, 3 runs (2×2×2 k-mesh): from 36 s (64 atoms, 4 steps) to 74 s (63 atoms, 7 steps) on 16 vCPUs (AMD EPYC), summing to 2.5 min.", "r²SCAN+rVV10 relaxation in a fixed cell (63 atoms, 2×2×2 k-mesh, 5 steps): 6.0 min on 4 vCPUs (Intel Xeon Platinum 8259CL).", "r²SCAN+rVV10 single point, 5 runs (63 atoms): from 37 s (3×3×3 k-mesh) to 90 s (2×2×2 k-mesh, spin-polarised) on 16 vCPUs (AMD EPYC), summing to 5.4 min.", "r²SCAN+rVV10 single point, 5 runs: from 3 s (2 atoms, 864 k-points) to 3.4 min (63 atoms, 2×2×2 k-mesh, spin-polarised) on 4 vCPUs, summing to 7.5 min.", "Together these used 3.2 vCPU-hours.", "Its runs, timed or not, include those on the perfect crystal, but not any shared ones behind its element's energy."]}}